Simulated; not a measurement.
{"formula": "Hg2Te2Cl", "space_group": "P-1", "property": "electric field gradients and quadrupole couplings", "method": {"name": "r²SCAN+rVV10", "program": "dft", "known_error": "These runs use's own PAW data, which differ from the ground state's."}, "notes": ["The gradients are for atoms at rest. Vzz is the tensor's principal value of largest size. A coupling is the size of eQVzz/h, for the isotope's tabulated quadrupole moment Q (Stone, IAEA, INDC(NDS)-0833, 2021). A site's number counts its element's sites in the structure's order.", "Spin–orbit coupling is left out, which can move the gradients at and beside Hg and Te. In our tests it moved some heavy elements' by next to nothing, and Bi's in Bi₂Se₃ by over half.", "The remaining notes are on the crystal's structure and ground state.", "Without spin–orbit coupling, a narrow gap in r²SCAN+rVV10 of a compound of Sb, Te, Hg or Tl can be too wide as well as too narrow."], "caution": "The crystal's structure or ground state is in some doubt; see the notes after the results.", "structure": {"cell": {"a": 6.766, "b": 6.708, "c": 8.391, "alpha": 96.34, "beta": 100.36, "gamma": 118.35}, "sites": [["Hg", "2i", 0.1662, 0.2852, 0.1459], ["Hg", "2i", 0.0969, 0.3148, 0.6765], ["Te", "2i", 0.1973, 0.8646, 0.1336], ["Te", "2i", 0.5137, 0.6539, 0.3981], ["Cl", "2i", 0.155, 0.7637, 0.6532]], "relaxed_in": "r²SCAN+rVV10", "starting_structure": "a calculated one from the Alexandria database"}, "values": {"sites": {"Hg1": {"Vzz_1e21_V_per_m2": 38.1, "asymmetry": 0.72, "Vzz_axis": "at 88° to its shortest bond (to Te)", "isotope": "201Hg", "quadrupole_coupling_size_MHz": 356, "highest_NQR_line_MHz": 193}, "Hg2": {"Vzz_1e21_V_per_m2": -43.9, "asymmetry": 0.47, "Vzz_axis": "at 16° to its shortest bond (to Te)", "isotope": "201Hg", "quadrupole_coupling_size_MHz": 410, "highest_NQR_line_MHz": 212}, "Te1": {"Vzz_1e21_V_per_m2": -23.9, "asymmetry": 0.49}, "Te2": {"Vzz_1e21_V_per_m2": 44.3, "asymmetry": 0.37}, "Cl": {"Vzz_1e21_V_per_m2": 4.13, "asymmetry": 0.72, "isotope": "35Cl", "quadrupole_coupling_size_MHz": 8.15, "highest_NQR_line_MHz": 4.42}}}, "ground_state": {"method": "r²SCAN+rVV10", "program": "dft", "energy_above_hull_meV_per_atom": 62, "magnetic_order": "none"}, "notes_on_the_results": {"notes": ["We haven't compared a gradient at Hg1 and Hg2 with measurement, so the known error doesn't cover it.", "The remaining notes are on the crystal's structure and ground state.", "The crystal's relaxation moved far from the starting structure.", "The crystal's strongest bonds, judged by their lengths, formed layers before its relaxation, and now form a three-dimensional network."]}, "run_times": {"this_property": ["r²SCAN+rVV10 single point with electric field gradients (10 atoms, 144 k-points): 45 s on 4 vCPUs (Intel Xeon)."]}}